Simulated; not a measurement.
{"formula": "Tl2HfI6", "space_group": "R-3", "property": "band gap", "method": {"name": "HSE06, without phonons or spin–orbit coupling, but for the values that name the coupling", "program": "dft", "known_error": "In our tests on ten halides of Tl or Pb, HSE06 without spin–orbit coupling missed the measured gap by 0.3 eV on average, either way."}, "notes": ["HSE06's band edges were sought on its k-mesh, at points where the ground state's bands lie at or near their edges, and where its own levels pointed to a narrower gap. So a place that symmetry doesn't fix is usually taken from those bands, and is only rough.", "The change that spin–orbit coupling makes to the gap is from HSE06 made self-consistent with it.", "In our tests on five halides of Tl or Pb, HSE06's gap with the coupling was 0.4 to 1.0 eV narrower than the measured one.", "Coordinates of k are in the reciprocal axes of the conventional cell."], "caution": "The crystal's structure or ground state is in some doubt; see the notes after the results.", "values": {"band_gap_eV": 2.91, "gap_type": "indirect", "valence_top_at": "near k = (0.08, 0.19, 0.25)", "conduction_bottom_at": "Γ", "least_direct_gap_eV": 2.97, "least_direct_gap_at": "near k = (0.05, 0.18, 0.27)", "band_gap_with_spin_orbit_eV": 2.68, "least_direct_gap_with_spin_orbit_eV": 2.77}, "structure": {"cell": {"a": 8.043, "c": 19.25}, "sites": [["Tl", "6c", 0, 0, 0.2855], ["Hf", "3a", 0, 0, 0], ["I", "18f", 0.0837, 0.3216, 0.085]], "relaxed_in": "r²SCAN+rVV10", "starting_structure": "a calculated one, made by putting other elements into a structure from the Materials Project or the Crystallography Open Database and relaxing it with the learned potential PET-OMat"}, "ground_state": {"method": "r²SCAN+rVV10", "program": "dft", "energy_above_hull_meV_per_atom": 17, "band_gap_eV": 2.37, "band_gap_with_spin_orbit_eV": 2.15, "magnetic_order": "none"}, "notes_on_the_results": {"notes": ["At their nearest, the two edges' k-points lie 0.23 Å⁻¹ apart.", "The remaining notes are on the crystal's structure and ground state.", "The crystal's relaxation moved far from the starting structure.", "The crystal lies 17 meV per atom above another structure of this formula, one from Alexandria in space group P2_1/c."]}, "run_times": {"this_property": ["HSE06 single point with band energies, 2 runs (9 atoms): 25 s (16 k-points, bands at 3 k-points) and 46 s (3×3×3 k-mesh, bands at 5 k-points) on 16 vCPUs (Intel Xeon).", "HSE06+SOC single point with band energies (9 atoms, 16 k-points, bands at 3 k-points): 94 s on 32 vCPUs (Intel Xeon).", "Together these used 69 vCPU-minutes."]}}